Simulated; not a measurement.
{"formula": "AlZr6N4", "space_group": "Cmcm", "property": "plasma frequency and Fermi velocity", "method": {"name": "r²SCAN", "program": "The DFT code and BoltzTraP2 26.3.1", "known_error": "In our tests on 28 metals, its plasma frequencies missed the measured ones by 13% in the median and were mostly too high, most of all in the magnets Fe and FeSn, at 1.7 and 2.6 times the measured."}, "notes": ["BoltzTraP2 interpolated the bands from 840 irreducible k-points. The sums over the Fermi surface are at 300 K, without spin–orbit coupling. The plasma frequency is Drude's, unscreened. All electrons are taken to have one mean free path λ, which isn't calculated. Correlations that make electrons heavier are left out."], "structure": {"cell": {"a": 3.317, "b": 11.029, "c": 17.318}, "sites": [["Al", "4c", 0, 0.1629, 0.25], ["Zr", "4a", 0, 0, 0], ["Zr", "4c", 0, 0.8595, 0.25], ["Zr", "8f", 0, 0.2761, 0.0826], ["Zr", "8f", 0, 0.4617, 0.6482], ["N", "8f", 0, 0.0922, 0.6182], ["N", "8f", 0, 0.3613, 0.5368]], "relaxed_in": "r²SCAN", "starting_structure": "a calculated one from the Alexandria database"}, "values": {"plasma_frequency_eV": 3.01, "rms_fermi_velocity_1e5_m_per_s": 3.67, "resistivity_times_mean_free_path_1e-16_ohm_m2": 21.8, "lowest_plasma_frequency_eV": 2.25, "highest_plasma_frequency_eV": 3.89, "resistivity_times_mean_free_path_along_best_axis_1e-16_ohm_m2": 13.6, "resistivity_times_mean_free_path_along_worst_axis_1e-16_ohm_m2": 38.5}, "ground_state": {"method": "r²SCAN", "program": "dft", "energy_above_hull_meV_per_atom": 51, "magnetic_order": "none"}, "notes_on_the_results": {"notes": ["The plasma frequency is 3.89 eV along a, 2.65 along c and 2.25 along b, with a root mean square of 3.01. On their own k-mesh, these sums have 0.37 states per eV and atom at the Fermi level.", "The resistivity times λ is 13.6 × 10⁻¹⁶ Ω m² along a, 26.3 along c and 38.5 along b, with a harmonic mean of 21.8."]}, "run_times": {"this_property": ["r²SCAN single point with band energies, 7 runs (22 atoms, 160 k-points): from 17 s (bands at 72 k-points) to 66 s (bands at 840 k-points) on 16 vCPUs (AMD EPYC), summing to 4.8 min.", "BoltzTraP2, band interpolation and Boltzmann transport, 4 runs (22 atoms, 10 bands): from 4 s (72 irreducible k-points) to 10 s (840 irreducible k-points) on 4 vCPUs (AMD EPYC), summing to 23 s.", "Together these used 78 vCPU-minutes."]}}